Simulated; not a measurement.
{"formula": "Pr3SbO7", "space_group": "Cmcm", "property": "surface energy and band edges", "of": {"face": "(1 1 0)", "terminations": ["half a plane of O, with O at 0.24 Å beneath it as cut", "half a plane of O, with O at 1.45 Å beneath it as cut"]}, "method": {"name": "r²SCAN on a slab, with HSE06 for the band edges that are marked so", "program": "our DFT code", "known_error": "In our tests on ten faces, ionisation energies were on average 0.4 eV off in HSE06 and 0.8 in r²SCAN, and up to 1.1 and 1.7 too low (MgO), and seven faces' affinities 0.3 and 0.4 eV off on average, and up to 0.9 and 1.2; the surface energy is untested."}, "notes": ["The band edges are the crystal's own, and leave out the face's states in the gap, which either side may hold.", "The cut leaves half of one plane on each side, and a face that ends in a whole plane can have very different values.", "The cut breaks 15.5 Pr–O (2.33 to 2.78 Å) and 1.9 Sb–O (1.98 Å) bonds per nm², for the two new faces together.", "The slab's two sides differ, so its energy and stress are their means, and any pair of numbers is in the order of the terminations.", "The band edges leave out the 4f levels of Pr, which may really lie in the gap and set the ionisation energy or the affinity.", "The slab is bare and stoichiometric. A learned potential (PET-OMat) chose its cut and starting positions, from which r²SCAN relaxed it, with its middle held. A reconstruction may have been missed.", "The values leave out spin–orbit coupling.", "The remaining notes are on the crystal's structure and ground state.", "Pr is calculated as trivalent, with its 4f electrons held in the core, so their moment and levels are left out. Its PAW file is pslibrary's, regenerated with an added f projector that was set by agreement with VASP.", "Pr's filled 4f level can really lie above the anions' bands, and narrow the gap greatly.", "The gap in r²SCAN is usually too narrow, unless a real 4f level lies inside it.", "The ground state's values with spin–orbit coupling are our DFT code's without it, plus the changes that VASP finds in r²SCAN, since our DFT code can't add it with our PAW files that hold 4f electrons in the core."], "caution": "Some of these results are doubtful; see the notes after them.", "structure": {"cell": {"a": 11.05, "b": 7.595, "c": 7.716}, "sites": [["Pr", "4a", 0, 0, 0], ["Pr", "8g", 0.226, 0.2959, 0.25], ["Sb", "4b", 0, 0.5, 0], ["O", "4c", 0, 0.4221, 0.25], ["O", "8g", 0.1314, 0.0219, 0.25], ["O", "16h", 0.125, 0.3158, 0.5346]], "relaxed_in": "r²SCAN", "starting_structure": "a calculated one from the Materials Project", "slab": {"atoms": 66, "thickness_A": 18.8, "surface_cell": {"a": 6.7, "b": 7.72, "gamma": 90.0}}}, "values": {"mean_surface_energy_J_per_m2": 1.11, "ionisation_energy_eV": [5.86, 6.68], "electron_affinity_eV": [2.28, 3.1], "ionisation_energy_hse06_eV": [6.57, 7.36], "electron_affinity_hse06_eV": [2.02, 2.81], "filled_surface_states_above_valence_top_eV": 0.66, "empty_surface_states_below_conduction_bottom_eV": 0.38, "mean_tensile_surface_stress_averaged_over_directions_N_per_m": 1.6, "outer_atoms_move_out_from_slab_middle_A": [{"O": -0.23}, {"O": -0.42}]}, "ground_state": {"method": "r²SCAN", "program": "our DFT code", "energy_above_hull_meV_per_atom": 0, "magnetic_order_without_4f_moments": "none"}, "notes_on_the_results": {"notes": ["The surface stress isn't converged with thickness: a thinner slab gives 1.2 N/m."]}, "run_times": {"this_property": ["The learned potential PET-OMat, first guess at the structure, which DFT may not use (22 atoms): 12 s on 4 vCPUs (AMD EPYC).", "The learned potential PET-OMat, screening and relaxations of candidate slabs, 4 runs (at most 128 atoms): from 2.5 min (1 face) to 18 min (13 faces) on 16 vCPUs, summing to 28 min.", "Our DFT code, r²SCAN single point, 10 runs (cell with vacuum): from 19 s (44 atoms, 9 k-points) to 70 s (110 atoms, 6 k-points) on 16 vCPUs (AMD EPYC), summing to 5.8 min.", "Our DFT code, r²SCAN single point, 5 runs: from 12 s (22 atoms, 36 k-points) to 46 s (44 atoms, 4 k-points, cell with vacuum) on 4 vCPUs (AMD EPYC), summing to 2.0 min.", "Our DFT code, r²SCAN relaxation in a fixed cell, 6 runs (cell with vacuum): from 39 s (44 atoms, 9 k-points, 6 steps) to 2.0 min (110 atoms, 6 k-points, 10 steps) on 16 vCPUs (AMD EPYC), summing to 6.3 min.", "Our DFT code, r²SCAN single point with band energies, 3 runs (cell with vacuum): from 48 s (66 atoms, 9 k-points, bands at 13 k-points) to 3.2 min (110 atoms, 6 k-points, bands at 17 k-points) on 16 vCPUs (AMD EPYC), summing to 5.2 min.", "Our DFT code, r²SCAN single point with band energies (22 atoms, 3×3×3 k-mesh, bands at 1 k-point): 11 s on 4 vCPUs (AMD EPYC).", "Our DFT code, HSE06 single point with band energies (22 atoms, 3×3×3 k-mesh, bands at 2 k-points): 1.8 min on 16 vCPUs (AMD EPYC).", "Our DFT code, HSE06 single point, 3 runs (4 k-points, cell with vacuum): from 9.3 min (44 atoms) to 32 min (66 atoms) on 16 vCPUs (AMD EPYC), summing to 56 min.", "Together these used 28 vCPU-hours.", "These runs were for 3 cuts of its faces together."]}}